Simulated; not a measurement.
{"formula": "RbC2N7O6", "space_group": "P-1", "property": "orbital make-up of the electronic states", "method": {"name": "r²SCAN, with Löwdin's projections of the states", "program": "our DFT code", "known_error": "In our tests on 61 crystals, our DFT code and VASP agreed within 0.05 eV on a centre and 1 point on a share nine times in ten, but another choice of orbitals often changes a share by 10 to 60% of itself, and typically moves a centre by 0.1 eV, or by 0.3 for an early metal's d and 0.7 for a metal's p."}, "notes": ["Our DFT code projects the states on free atoms' orbitals, made orthogonal by Löwdin's method, and our own script averages over energy, so counts and shares are approximate.", "A shell's centre is the mean energy of the middle 80% of its filled states, over all its element's atoms, and its marks are the means around their 10% and 90% points. Its count includes its share of the bonds, so a formally empty shell has one too.", "Energies are from the valence-band top, and states are counted down to −12 eV, or −17 for Rb 4p. A shell may have gaps between its marks, so its centre is a mean and needn't be a level. Weight in a distant band can pull a mark far out, and the centre too.", "The shares of the highest filled and the lowest empty state are means over any states that are degenerate with them. Those within 0.3 eV can differ, since a flatter band nearby can outweigh that state.", "The rest of the states lies in shells that aren't named, such as most elements' outer s, or in no orbital, as between the atoms. Most metals' empty p shells aren't projected on, so their neighbours' counts and shares take in part of that weight.", "These states are calculated without spin–orbit coupling, which would split Rb 4p.", "The remaining notes are on the crystal's structure and ground state.", "The gap in r²SCAN is typically 20 to 30% too narrow, by our tests."], "caution": "Some of these results are doubtful; see the notes after them.", "values": {"filled_shells": {"Rb 4p": {"electrons_per_atom": 6.0, "centre_eV": -8.24, "lower_mark_eV": -8.5, "upper_mark_eV": -7.8}, "C 2p": {"electrons_per_atom": 2.1, "centre_eV": -5.35, "lower_mark_eV": -10.4, "upper_mark_eV": -0.4}, "N 2p": {"electrons_per_atom": 2.7, "centre_eV": -4.35, "lower_mark_eV": -9.1, "upper_mark_eV": -0.3}, "O 2p": {"electrons_per_atom": 4.3, "centre_eV": -3.74, "lower_mark_eV": -8.4, "upper_mark_eV": -1.4}}, "shares_within_0.3_eV_of_the_valence_band_top_percent": {"N 2p": 74, "C 2p": 7, "O 2p": 3, "the rest": 15}, "shares_within_0.3_eV_of_the_conduction_band_bottom_percent": {"O 2p": 56, "N 2p": 38, "C 2p": 2, "the rest": 5}, "shares_of_the_highest_filled_state_percent": {"N 2p": 78, "C 2p": 3, "O 2p": 2, "the rest": 18}, "shares_of_the_lowest_empty_state_percent": {"O 2p": 56, "N 2p": 36, "C 2p": 2, "the rest": 6}}, "structure": {"cell": {"a": 5.901, "b": 7.608, "c": 9.955, "alpha": 84.98, "beta": 78.24, "gamma": 88.39}, "sites": [["Rb", "2i", 0.2426, 0.2029, 0.3354], ["C", "2i", 0.3396, 0.2809, 0.777], ["C", "2i", 0.4822, 0.7035, 0.3492], ["N", "2i", 0.1633, 0.1384, 0.7654], ["N", "2i", 0.2077, 0.4527, 0.8146], ["N", "2i", 0.2155, 0.6206, 0.5138], ["N", "2i", 0.2684, 0.7845, 0.5288], ["N", "2i", 0.3468, 0.5657, 0.4001], ["N", "2i", 0.4369, 0.2158, 0.9087], ["N", "2i", 0.437, 0.8411, 0.4254], ["O", "2i", 0.0009, 0.5471, 0.1684], ["O", "2i", 0.0633, 0.1671, 0.671], ["O", "2i", 0.1421, 0.0122, 0.8497], ["O", "2i", 0.3265, 0.2592, 0.0173], ["O", "2i", 0.3307, 0.5728, 0.8265], ["O", "2i", 0.3898, 0.8742, 0.1108]], "relaxed_in": "r²SCAN", "starting_structure": "a measured one from the Crystallography Open Database"}, "ground_state": {"method": "r²SCAN", "program": "our DFT code", "energy_above_hull_meV_per_atom": 732, "magnetic_order": "none"}, "notes_on_the_results": {"notes": ["What a shell has below the lowest energy that is counted, as in the 2s bands of N, O and F, is left out, so its count can be short. That limit may run through a band here, so the marks and centres of C 2p may depend on it.", "The highest energy at which Rb 4p holds most of the states is −8.12 eV, and the next band begins 0.10 eV above that."]}, "run_times": {"this_property": ["Our DFT code, r²SCAN single point with density of states (32 atoms, 60 k-points, 480-point k-mesh for the density of states): 1.8 min on 16 vCPUs (AMD EPYC)."]}}